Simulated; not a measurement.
{"material": "amorphous Sb₁₀Si₉Te₈₁", "family": "chalcogenide glasses", "design": {"Ge": 0, "As": 0, "Sb": 10, "Si": 9, "Ga": 0, "chalcogens": {"Te": 100}}, "nominal_atomic_percent": {"Sb": 10, "Si": 9, "Te": 81.0}, "method": "A learned potential (a NEP fitted to r²SCAN-D3) cooled 16 melts of about 400 atoms from 1400 K at 0.5 K/ps in LAMMPS. The melts were cooled under 0.1 GPa, which was then released. The densities and neighbours are the potential's, at 300 K, over the 16 that stayed amorphous. The mean coordination counts an atom's neighbours, which lie within 1.18 times the sum of the covalent radii. The neighbours are counted in the same way. The rest are means over small cells, which the potential quenched faster. r²SCAN-D3 in the DFT code relaxed the atoms without spin, in a cell whose volume the potential had set, and HSE06 was run on the result. A gap lies between a cell's highest filled and lowest empty levels at Γ. The gap without tail states leaves about four orbitals per hundred atoms out of each band. The formation energy is from the elements' crystals, with no correction. The quench is many orders of magnitude faster than any real melt's, and the glass has no hydrogen or pores, so a deposited film may be denser or lighter. This composition may crystallise or unmix when it is really melted. In tests r²SCAN-D3 lowered the potential's resting cells by 20 to 75 meV/atom, so the potential's structures are approximate. No glass with Sb and without Ge was compared with measurements. In such selenides this potential has given Sb four Se at 2.72 Å, where measured Ge–Ga–Sb–Se glasses have three at 2.58 Å, so this network may be its artefact.", "check_against_measurements": {"summary": "This method's density was compared with 44 bulk chalcogenide glasses. It was 5% low on average and 12% low at worst, and a change between any two was off by 4.4% (root mean square). Between like glasses of one series it did no better than keeping the volume of an atom constant. The error follows the composition, for a reason that is unchecked. Ge–As–Se glasses with at most 25% Ge and at least 60% Se were 6 to 10% too light and GeS₂ 12%, while selenides with 33 to 40% Ge were within 2%, glasses with Ga within about 3%, and tellurides 0 to 5% too light. The number density is the same quantity over the known mean mass, so it has the same errors. No deposited film was compared, and nor was any gap, formation energy or coordination number.", "properties": {"density": {"bar": "met", "least_change_taken_as_resolved": "13%"}, "number density": {"bar": "met", "least_change_taken_as_resolved": "13%"}}}, "density_g_per_cm3": {"mean": 5.504, "standard_error": 0.006}, "atoms_per_nm3": {"mean": 28.076, "standard_error": 0.031}, "mean_coordination": {"mean": 2.682, "standard_error": 0.014}, "formation_energy_ev_per_atom": {"mean": 0.057, "standard_error": 0.002}, "r2scan_gap_ev": {"mean": 0.336, "standard_error": 0.058}, "r2scan_gap_without_tail_states_ev": {"mean": 0.892, "standard_error": 0.033}, "hse06_gap_ev": {"mean": 0.499, "standard_error": 0.068}, "hse06_gap_without_tail_states_ev": {"mean": 1.187, "standard_error": 0.04}, "each_glass_density_g_per_cm3": [5.531, 5.495, 5.527, 5.49, 5.513, 5.513, 5.5, 5.477, 5.496, 5.475, 5.538, 5.498, 5.465, 5.548, 5.521, 5.478], "neighbours": {"Sb": {"Si": {"number": 0.005, "distance_angstrom": 2.652}, "Te": {"number": 3.772, "distance_angstrom": 2.967}}, "Si": {"Sb": {"number": 0.005, "distance_angstrom": 2.652}, "Si": {"number": 0.118, "distance_angstrom": 2.359}, "Te": {"number": 3.877, "distance_angstrom": 2.542}}, "Te": {"Sb": {"number": 0.466, "distance_angstrom": 2.967}, "Si": {"number": 0.431, "distance_angstrom": 2.542}, "Te": {"number": 1.504, "distance_angstrom": 2.934}}}, "small_cells": {"asked": 6, "relaxed": 6, "with_hse06": 6, "whose_relaxation_ended_early": 0, "with_crystalline_order": 0}, "run_times": ["a learned potential's quench at 0.5 K/ps in LAMMPS, 4 melts to a run, 4 runs (400 atoms): 4,262 to 5,106 s each on 4 vCPUs (AMD EPYC).", "a learned potential's quench of 6 small cells in LAMMPS (79 atoms): 157 s on 4 vCPUs (AMD EPYC).", "r²SCAN-D3 relaxation, 6 runs (79 atoms): 195 to 708 s each on 16 vCPUs (AMD EPYC, Intel Xeon).", "r²SCAN-D3 single point, 6 runs (79 atoms): 8 to 52 s each on 16 vCPUs (AMD EPYC, Intel Xeon).", "HSE06 single point, 6 runs (79 atoms): 25 to 56 s each on 16 vCPUs (AMD EPYC, Intel Xeon)."]}